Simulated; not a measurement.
{"formula": "Mg2NbVO6", "space_group": "R3", "property": "magnetic ground state among collinear orders", "method": {"name": "r²SCAN+U (U = 1 eV on V)", "program": "dft", "known_error": "On oxides and halides with a U in our tests, it told rightly whether a magnet has a net moment or is an antiferromagnet in 158 of 184, missed measured ordered moments by 0.3 μB on average, and gave an order to 10 of 11 that really have none. Its competing phases and elements may have used one too. Put on one zero, their energies agreed within 0.13 meV per atom in nine of ten, but about one magnetic run in fifty ended in another state."}, "notes": ["The moments are spins alone, and a site's is that within a sphere whose radius is about 0.4 of its atom's shortest bond.", "In our tests on oxides, the gap in r²SCAN with a U missed measured ones by 0.5 eV on average, and was about as often too wide as too narrow."], "caution": "Some of these results are doubtful; see the notes after them.", "structure": {"cell": {"a": 5.138, "c": 13.877}, "sites": [["Mg", "3a", 0, 0, 0], ["Mg", "3a", 0, 0, 0.4945], ["Nb", "3a", 0, 0, 0.2069], ["V", "3a", 0, 0, 0.7071], ["O", "9b", 0.0396, 0.3485, 0.2728], ["O", "9b", 0.042, 0.6856, 0.7743]], "relaxed_in": "r²SCAN+U (U = 1 eV on V)", "starting_structure": "a calculated one from the Alexandria database"}, "values": {"magnetic_order": "antiferromagnetic", "kind_of_order_is_decided_in_this_method": true, "net_moment_μB_per_formula_unit": 0.0, "site_moments_μB": {"V": [1.5, -1.5]}, "list_of_orders": [{"order": "the ground state's order (spins opposed in 2/3 of the V–V pairs at 5.14 Å and 2/3 at 5.50 Å)", "energy_meV_per_magnetic_atom": -1.2}, {"order": "spins opposed in 2/3 of the V–V pairs at 5.14 Å and 1/3 at 5.50 Å", "energy_meV_per_magnetic_atom": -1.0}, {"order": "spins opposed in none of the V–V pairs at 5.14 Å and all at 5.50 Å", "energy_meV_per_magnetic_atom": -0.3}, {"order": "parallel spins", "energy_meV_per_magnetic_atom": 0}]}, "ground_state": {"method": "r²SCAN+U", "program": "dft", "energy_above_hull_meV_per_atom": 39}, "notes_on_the_results": {"notes": ["By their coarse meshes of k-points, the list's energies can be several meV off.", "Spins are opposed in 2/3 of the V–V pairs at 5.14 Å and in 2/3 at 5.50 Å. The spins form alternating (012) layers, 3.7 Å apart.", "This is the lowest state found from five collinear starts. The list's distances and energies, per V, are from rougher runs with fewer k-points, on the structure relaxed from parallel spins. With the full k-points, and relaxed only where that promised a gain, this state lies 1.2 meV per V below parallel spins. Relaxing this order promised next to no gain, so its structure is the one to which the parallel start relaxed. The list leaves out the state without moments, which lies at +1738.", "The electrons with a U may settle in several states, and this is the lowest that a search found in this cell."]}}